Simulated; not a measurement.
{"formula": "In2Zr3OF12", "space_group": "R-3m", "property": "large polarons", "method": {"name": "r²SCAN, by Fröhlich's model and Feynman's solution of it, from the band masses, the Born charges and the vibrations at Γ", "program": "dft", "known_error": "In our tests on six simple semiconductors and halides, the electrons' coupling lay within 20% of the value that follows from measurements in five (listed by Devreese, arXiv:cond-mat/0004497) and was half of it in CuCl (whose measured phonon we took from memory), and holes, edges of d or f bands and compounds of Pb, Bi or Po weren't tested."}, "notes": ["Spin–orbit coupling is left out. Where an edge is made of the levels of In, other than s levels, it can change that carrier's mass severalfold, and the other values change with the mass.", "Masses are in electron masses, at the polar phonons' energy from each band edge, and α is the Fröhlich coupling. The model leaves out short-range forces, which can trap a carrier whatever its α.", "Here k is in the reciprocal vectors of the cell that is given.", "The remaining notes are on the crystal's structure and ground state.", "The gap of a halide in r²SCAN is typically 25 to 35% too narrow, by our tests."], "caution": "Some of these results are doubtful; see the notes after them.", "structure": {"cell": {"a": 7.725, "c": 29.891}, "sites": [["In", "3a", 0, 0, 0], ["In", "3b", 0, 0, 0.5], ["In", "6c", 0, 0, 0.1453], ["Zr", "18h", 0.151, 0.849, 0.2731], ["O", "6c", 0, 0, 0.2886], ["F", "18f", 0.3509, 0, 0], ["F", "18h", 0.1116, 0.8884, 0.5947], ["F", "18h", 0.1424, 0.8576, 0.2058], ["F", "18h", 0.1657, 0.8343, 0.9253]], "relaxed_in": "r²SCAN", "starting_structure": "a guess, made by putting other elements into another crystal's structure, and relaxing or resizing it with learned potentials"}, "values": {"electron_frohlich_coupling": 24.7, "electron_polaron_binding_meV": null, "electron_polaron_mass_m_e": null, "hole_frohlich_coupling": 13.7, "hole_polaron_binding_meV": null, "hole_polaron_mass_m_e": null, "mean_longitudinal_polar_phonon_meV": 37}, "ground_state": {"method": "r²SCAN", "program": "dft", "energy_above_hull_meV_per_atom": 0, "magnetic_order": "none"}, "notes_on_the_results": {"notes": ["ε∞ is 3.16 and ε₀ is 24.7, and 1/ε∞ − 1/ε₀, as a mean over directions, is 0.276. The longitudinal polar modes that screen most lie between 10 and 71 meV. One mean stands for them only roughly.", "Electrons, at Γ: the conductivity mass is 22, and α uses ⟨√m⟩² = 18, over 2 bands. Summed over the polar modes, α is 24.72, and with a mean phonon of 37 meV the length √(ħ/2mω) is 2.4 Å. The polaron is bound by 2470 meV, and its mass is 230000. With the band's anisotropy, the coupling is taken to add to the polaron's mass as α = 27.36 would in a round band. The bands' mixing, which is left out, would make the polaron heavier. By direction and band, the masses run from about 3.5 to 79 or more, so one mass stands for them only roughly. The polaron's binding and mass count as no value, since so strongly coupled a carrier may well trap itself and hop, which a large polaron's model doesn't describe.", "Holes, at a point near k = (0.34, 0.32, 0): the conductivity mass is 3.8, and α uses ⟨√m⟩² = 5.5. Summed over the polar modes, α is 13.69, and with a mean phonon of 36 meV the length √(ħ/2mω) is 4.4 Å. The polaron is bound by 827 meV, and its mass is 6400. With the band's anisotropy, the coupling is taken to add to the polaron's mass as α = 17.80 would in a round band. By direction and band, the masses run from about 2.4 to 69 or more, so one mass stands for them only roughly. The polaron's binding and mass count as no value, since so strongly coupled a carrier may well trap itself and hop, which a large polaron's model doesn't describe."]}, "run_times": {"this_property": ["r²SCAN DFPT Γ-point phonons, permittivity and Born charges with their ground state (36 atoms, 25 k-points, further k-points of its own for the field's response): 3.0 min on 16 vCPUs (Intel Xeon).", "r²SCAN single point with band energies, 2 runs (36 atoms, 25 k-points): 21 s (bands at 56 k-points) and 2.3 min (bands at 393 k-points) on 16 vCPUs (Intel Xeon).", "r²SCAN single point with band energies (36 atoms, 25 k-points, bands at 1 k-point): 19 s on 4 vCPUs (Intel Xeon).", "Together these used 92 vCPU-minutes."]}}